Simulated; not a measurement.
{"formula": "TiNiIrPt", "space_group": "Pmmm", "property": "surface energy and work function", "of": {"face": "(0 1 0)", "terminations": ["TiPt, with NiIr at 1.90 Å beneath it as cut", "NiIr, with TiPt at 1.90 Å beneath it as cut"]}, "method": {"name": "r²SCAN on a slab", "program": "dft", "known_error": "In our r²SCAN tests on four faces of Fe and Ni, work functions were 0.25 to 1.0 eV too low, and Fe's mean surface energy matched measurement; other magnets' are untested."}, "notes": ["The slab was started in the crystal's magnetic order, and no other was tried at the face.", "The surface stress is rough: in our test on one face of a metal, it went from 0.8 to 1.9 N/m with the mesh and the thickness.", "The moments are sizes, for each element's outermost atoms, however deep those lie. Each is within a sphere whose radius is about 0.4 of its atom's shortest bond, so a change in that bond at the face changes the value by that alone.", "The cut breaks 13.9 Ir–Pt (2.73 Å), 13.9 Ni–Pt (2.64 Å), 13.9 Ti–Ir (2.64 Å) and 13.9 Ti–Ni (2.73 Å) bonds per nm², for the two new faces together.", "The slab's two sides differ, so its energy and stress are their means, and any pair of numbers is in the order of the terminations.", "The slab is bare and stoichiometric. A learned potential (PET-OMat) chose its cut and starting positions, from which r²SCAN relaxed it, with its middle held. A reconstruction may have been missed, and no other thickness was tried.", "The values leave out spin–orbit coupling.", "The remaining notes are on the crystal's structure and ground state.", "r²SCAN can give a metal moments that are too large, or that the real one lacks, and can choose the wrong order."], "values": {"mean_surface_energy_J_per_m2": 2.83, "work_function_eV": [4.89, 4.73], "mean_tensile_surface_stress_averaged_over_directions_N_per_m": 2.5, "outer_atoms_move_out_from_slab_middle_A": [{"Ti": -0.09, "Pt": -0.03}, {"Ni": -0.09, "Ir": -0.07}], "moment_within_spheres_of_topmost_atoms_μB": [{"Ni": 0.37}, {"Ni": 0.48}], "their_moment_within_spheres_in_the_crystal_μB": [{"Ni": 0.59}, {"Ni": 0.59}]}, "structure": {"cell": {"a": 3.657, "b": 3.805, "c": 3.929}, "sites": [["Ti", "1a", 0, 0, 0], ["Ni", "1g", 0, 0.5, 0.5], ["Ir", "1f", 0.5, 0.5, 0], ["Pt", "1d", 0.5, 0, 0.5]], "relaxed_in": "r²SCAN", "starting_structure": "a calculated one from the Alexandria database", "slab": {"atoms": 12, "thickness_A": 11.4, "surface_cell": {"a": 3.66, "b": 3.93, "gamma": 90.0}}}, "ground_state": {"method": "r²SCAN", "program": "dft", "energy_above_hull_meV_per_atom": 2, "magnetic_order": "ferromagnetic"}, "run_times": {"this_property": ["The learned potential PET-OMat, first guess at the structure, which DFT may not use (4 atoms): 7 s on 4 vCPUs (AMD EPYC).", "The learned potential PET-OMat, screening and relaxations of candidate slabs, 3 runs (at most 96 atoms): from 20 s (1 face) to 63 s (12 faces) on 16 vCPUs (AMD EPYC), summing to 1.9 min.", "r²SCAN relaxation in a fixed cell, 4 runs (spin-polarised, cell with vacuum): from 29 s (12 atoms, 100 k-points, 4 steps) to 2.0 min (20 atoms, 49 k-points, 5 steps) on 16 vCPUs, summing to 6.3 min.", "r²SCAN single point, 8 runs (spin-polarised): from 16 s (8 atoms, 2,057 k-points) to 3.3 min (24 atoms, 121 k-points, cell with vacuum) on 16 vCPUs, summing to 8.5 min.", "Together these used 4.5 vCPU-hours.", "These runs were for 4 cuts of its faces together."]}}